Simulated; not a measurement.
{"formula": "C8H7FO2", "space_group": "P2_1/c", "property": "band gap", "method": {"name": "HSE06, without phonons or spin–orbit coupling, but for the values that name the coupling", "program": "dft", "known_error": ""}, "notes": ["Coordinates of k are in the reciprocal axes of the conventional cell."], "structure": {"cell": {"a": 3.673, "b": 14.034, "c": 13.419, "beta": 105.53}, "sites": [["C", "4e", 0.0341, 0.2338, 0.0823], ["C", "4e", 0.0748, 0.2023, 0.5037], ["C", "4e", 0.1274, 0.6398, 0.4466], ["C", "4e", 0.1468, 0.2357, 0.6857], ["C", "4e", 0.1817, 0.5716, 0.3662], ["C", "4e", 0.2228, 0.1113, 0.5296], ["C", "4e", 0.2919, 0.1457, 0.7122], ["C", "4e", 0.3253, 0.0861, 0.6324], ["H", "4e", 0.0886, 0.0378, 0.1714], ["H", "4e", 0.1226, 0.7058, 0.5962], ["H", "4e", 0.1199, 0.2168, 0.2468], ["H", "4e", 0.2552, 0.063, 0.4698], ["H", "4e", 0.2802, 0.6066, 0.3057], ["H", "4e", 0.3778, 0.516, 0.4037], ["H", "4e", 0.3779, 0.1216, 0.7916], ["O", "4e", 0.0272, 0.727, 0.0958], ["O", "4e", 0.2194, 0.6149, 0.5392], ["F", "4e", 0.4675, -0.0021, 0.6573]], "relaxed_in": "r²SCAN+rVV10", "starting_structure": "a measured one from the Crystallography Open Database"}, "values": {"band_gap_eV": 3.44, "gap_type": "indirect", "valence_top_at": "Γ", "conduction_bottom_at": "zone-boundary point k = (0.5, 0, 0)", "least_direct_gap_eV": 3.77, "least_direct_gap_at": "Γ", "band_gap_with_spin_orbit_eV": 3.44}, "ground_state": {"method": "r²SCAN+rVV10", "program": "dft", "energy_above_hull_meV_per_atom": 219, "band_gap_eV": 2.68, "magnetic_order": "none"}, "notes_on_the_results": {"notes": ["Spin–orbit coupling doesn't change the gap in r²SCAN on this structure, and so is taken not to change HSE06's.", "The remaining notes are on the crystal's structure and ground state.", "Its volume ends 5% smaller than in the measured structure from which it began. The calculation leaves out thermal and zero-point expansion."]}, "run_times": {"this_property": ["HSE06 single point with band energies (72 atoms, 20 k-points, bands at 6 k-points): 32 s on 32 vCPUs (AMD EPYC).", "r²SCAN single point, 2 runs (72 atoms): 7 s (20 k-points) and 13 s (56 k-points) on 16 vCPUs (AMD EPYC).", "r²SCAN single point with band energies, 2 runs (72 atoms, 20 k-points): 12 s (bands at 28 k-points) and 46 s (bands at 91 k-points) on 16 vCPUs.", "r²SCAN+SOC single point with band energies (72 atoms, 20 k-points, with a search for the band edges over many further k-points): 20 s on 16 vCPUs (AMD EPYC).", "Together these used 43 vCPU-minutes.", "Of these, the runs added for a study of the band edges with spin–orbit coupling (methods run: r²SCAN, r²SCAN+SOC) used 26 vCPU-minutes.", "A calculation may also rest on runs that weren't added for it."]}}